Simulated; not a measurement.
{"series": "on Ge(111), with one H on each top Ge atom: HfL₄ binds at Ge–H and loses L as HL", "what_changes": "the ligand L", "about": "These values are gathered from the members' own records, and the series may have further members that aren't given here. A pair of members is compared in the methods that have both. The methods disagree on it if two put it in opposite orders, each by more than any stated margin, and it's otherwise too close to tell if one is within that margin. Signs are counted likewise. A percentage is null where the mean size is within the margin. Agreement between methods doesn't show that they're right.", "quantities": [{"quantity": "the barrier from the lowest earlier minimum on the surface to the saddle, in eV", "methods_and_checks": ["Plane-wave PAW DFT on slabs in the DFT code, with no zero-point terms. A learned potential proposed the structures, r²SCAN+rVV10 converged them, and any other method is a single point on those. This sort of step hasn't been checked against measurements. Where 17 of our saddles' energies from the gas were set against experiments, mostly for small molecules on silicon and metals, r²SCAN+rVV10 was off by 0.38 eV on average (70% of their mean size), and too low in 16. On the same structures the error was 0.30 eV (55%) in rev-vdW-DF2, 0.28 eV (51%) in RPBE. RPBE has no dispersion term, so can put a state that dispersion binds, as it does a large adsorbed molecule, far too high. The methods' agreement is therefore also counted without it."], "members": [{"member": "Cl", "r²SCAN+rVV10": 1.76, "HSE06-D3(BJ)": 1.74, "rev-vdW-DF2": 1.68, "RPBE": 1.86, "ωB97M-V": 1.96}, {"member": "NMe₂", "r²SCAN+rVV10": 0.36, "HSE06-D3(BJ)": 0.41, "rev-vdW-DF2": 0.28, "RPBE": 0.29, "ωB97M-V": 0.62}], "agreement": {"margin": 0.03, "all methods but RPBE": {"on_each_member's_sign": {"agree": 2, "disagree": 0}, "on_each_pair's_order": {"agree": 1, "disagree": 0}}, "all methods": {"on_each_member's_sign": {"agree": 2, "disagree": 0}, "on_each_pair's_order": {"agree": 1, "disagree": 0}}, "HSE06-D3(BJ) against r²SCAN+rVV10": {"on_each_member's_sign": {"agree": 2, "disagree": 0}, "on_each_pair's_order": {"agree": 1, "disagree": 0}, "mean_difference": 0.015, "mean_absolute_difference_as_percent_of_the_mean_size": 3.3, "mean_absolute_difference_in_changes_between_members_as_percent_of_their_mean_size": 5.0}, "rev-vdW-DF2 against r²SCAN+rVV10": {"on_each_member's_sign": {"agree": 2, "disagree": 0}, "on_each_pair's_order": {"agree": 1, "disagree": 0}, "mean_difference": -0.08, "mean_absolute_difference_as_percent_of_the_mean_size": 7.5, "mean_absolute_difference_in_changes_between_members_as_percent_of_their_mean_size": 0.0}, "ωB97M-V against r²SCAN+rVV10": {"on_each_member's_sign": {"agree": 2, "disagree": 0}, "on_each_pair's_order": {"agree": 1, "disagree": 0}, "mean_difference": 0.23, "mean_absolute_difference_as_percent_of_the_mean_size": 21.7, "mean_absolute_difference_in_changes_between_members_as_percent_of_their_mean_size": 4.3}, "RPBE against r²SCAN+rVV10": {"on_each_member's_sign": {"agree": 2, "disagree": 0}, "on_each_pair's_order": {"agree": 1, "disagree": 0}, "mean_difference": 0.015, "mean_absolute_difference_as_percent_of_the_mean_size": 8.0, "mean_absolute_difference_in_changes_between_members_as_percent_of_their_mean_size": 12.1}}}, {"quantity": "the largest rise on the whole way from the reactants to the products, any desorption included, in eV", "methods_and_checks": ["Plane-wave PAW DFT on slabs in the DFT code, with no zero-point terms. A learned potential proposed the structures, r²SCAN+rVV10 converged them, and any other method is a single point on those. This sort of step hasn't been checked against measurements. Where 17 of our saddles' energies from the gas were set against experiments, mostly for small molecules on silicon and metals, r²SCAN+rVV10 was off by 0.38 eV on average (70% of their mean size), and too low in 16. On the same structures the error was 0.30 eV (55%) in rev-vdW-DF2, 0.28 eV (51%) in RPBE. RPBE has no dispersion term, so can put a state that dispersion binds, as it does a large adsorbed molecule, far too high. The methods' agreement is therefore also counted without it."], "members": [{"member": "Cl", "r²SCAN+rVV10": 1.76, "HSE06-D3(BJ)": 1.74, "rev-vdW-DF2": 1.68, "RPBE": 2.25, "ωB97M-V": 1.96}, {"member": "NMe₂", "r²SCAN+rVV10": 0.43, "HSE06-D3(BJ)": 0.41, "rev-vdW-DF2": 0.37, "RPBE": 0.9, "ωB97M-V": 0.62}], "agreement": {"margin": 0.03, "all methods but RPBE": {"on_each_member's_sign": {"agree": 2, "disagree": 0}, "on_each_pair's_order": {"agree": 1, "disagree": 0}}, "all methods": {"on_each_member's_sign": {"agree": 2, "disagree": 0}, "on_each_pair's_order": {"agree": 1, "disagree": 0}}, "HSE06-D3(BJ) against r²SCAN+rVV10": {"on_each_member's_sign": {"agree": 2, "disagree": 0}, "on_each_pair's_order": {"agree": 1, "disagree": 0}, "mean_difference": -0.02, "mean_absolute_difference_as_percent_of_the_mean_size": 1.8, "mean_absolute_difference_in_changes_between_members_as_percent_of_their_mean_size": 0.0}, "rev-vdW-DF2 against r²SCAN+rVV10": {"on_each_member's_sign": {"agree": 2, "disagree": 0}, "on_each_pair's_order": {"agree": 1, "disagree": 0}, "mean_difference": -0.07, "mean_absolute_difference_as_percent_of_the_mean_size": 6.4, "mean_absolute_difference_in_changes_between_members_as_percent_of_their_mean_size": 1.5}, "ωB97M-V against r²SCAN+rVV10": {"on_each_member's_sign": {"agree": 2, "disagree": 0}, "on_each_pair's_order": {"agree": 1, "disagree": 0}, "mean_difference": 0.195, "mean_absolute_difference_as_percent_of_the_mean_size": 17.8, "mean_absolute_difference_in_changes_between_members_as_percent_of_their_mean_size": 0.8}, "RPBE against r²SCAN+rVV10": {"on_each_member's_sign": {"agree": 2, "disagree": 0}, "on_each_pair's_order": {"agree": 1, "disagree": 0}, "mean_difference": 0.48, "mean_absolute_difference_as_percent_of_the_mean_size": 43.8, "mean_absolute_difference_in_changes_between_members_as_percent_of_their_mean_size": 1.5}}}, {"quantity": "the saddle's energy from the gas, in eV", "methods_and_checks": ["Plane-wave PAW DFT on slabs in the DFT code, with no zero-point terms. A learned potential proposed the structures, r²SCAN+rVV10 converged them, and any other method is a single point on those. This sort of step hasn't been checked against measurements. Where 17 of our saddles' energies from the gas were set against experiments, mostly for small molecules on silicon and metals, r²SCAN+rVV10 was off by 0.38 eV on average (70% of their mean size), and too low in 16. On the same structures the error was 0.30 eV (55%) in rev-vdW-DF2, 0.28 eV (51%) in RPBE. RPBE has no dispersion term, so can put a state that dispersion binds, as it does a large adsorbed molecule, far too high. The methods' agreement is therefore also counted without it."], "members": [{"member": "Cl", "r²SCAN+rVV10": 1.34, "HSE06-D3(BJ)": 1.08, "rev-vdW-DF2": 1.31, "RPBE": 2.25, "ωB97M-V": 1.47}, {"member": "NMe₂", "r²SCAN+rVV10": -0.25, "HSE06-D3(BJ)": -0.37, "rev-vdW-DF2": -0.24, "RPBE": 0.9, "ωB97M-V": -0.1}], "agreement": {"margin": 0.03, "all methods but RPBE": {"on_each_member's_sign": {"agree": 2, "disagree": 0}, "on_each_pair's_order": {"agree": 1, "disagree": 0}}, "all methods": {"on_each_member's_sign": {"agree": 1, "disagree": 1}, "on_each_pair's_order": {"agree": 1, "disagree": 0}}, "HSE06-D3(BJ) against r²SCAN+rVV10": {"on_each_member's_sign": {"agree": 2, "disagree": 0}, "on_each_pair's_order": {"agree": 1, "disagree": 0}, "mean_difference": -0.19, "mean_absolute_difference_as_percent_of_the_mean_size": 23.9, "mean_absolute_difference_in_changes_between_members_as_percent_of_their_mean_size": 8.8}, "rev-vdW-DF2 against r²SCAN+rVV10": {"on_each_member's_sign": {"agree": 2, "disagree": 0}, "on_each_pair's_order": {"agree": 1, "disagree": 0}, "mean_difference": -0.01, "mean_absolute_difference_as_percent_of_the_mean_size": 2.5, "mean_absolute_difference_in_changes_between_members_as_percent_of_their_mean_size": 2.5}, "ωB97M-V against r²SCAN+rVV10": {"on_each_member's_sign": {"agree": 2, "disagree": 0}, "on_each_pair's_order": {"agree": 1, "disagree": 0}, "mean_difference": 0.14, "mean_absolute_difference_as_percent_of_the_mean_size": 17.6, "mean_absolute_difference_in_changes_between_members_as_percent_of_their_mean_size": 1.3}, "RPBE against r²SCAN+rVV10": {"on_each_member's_sign": {"agree": 1, "disagree": 1}, "on_each_pair's_order": {"agree": 1, "disagree": 0}, "mean_difference": 1.03, "mean_absolute_difference_as_percent_of_the_mean_size": 129.6, "mean_absolute_difference_in_changes_between_members_as_percent_of_their_mean_size": 15.1}}}, {"quantity": "the adsorption energy, in eV", "methods_and_checks": ["Plane-wave PAW DFT on slabs in the DFT code, with no zero-point terms. A learned potential proposed the structures, r²SCAN+rVV10 converged them, and any other method is a single point on those. This sort of step hasn't been checked against measurements. Where 17 of our saddles' energies from the gas were set against experiments, mostly for small molecules on silicon and metals, r²SCAN+rVV10 was off by 0.38 eV on average (70% of their mean size), and too low in 16. On the same structures the error was 0.30 eV (55%) in rev-vdW-DF2, 0.28 eV (51%) in RPBE. RPBE has no dispersion term, so can put a state that dispersion binds, as it does a large adsorbed molecule, far too high. The methods' agreement is therefore also counted without it."], "members": [{"member": "Cl", "r²SCAN+rVV10": -0.42, "HSE06-D3(BJ)": -0.66, "rev-vdW-DF2": -0.37, "RPBE": 0.39, "ωB97M-V": -0.48}, {"member": "NMe₂", "r²SCAN+rVV10": -0.61, "HSE06-D3(BJ)": -0.78, "rev-vdW-DF2": -0.53, "RPBE": 0.62, "ωB97M-V": -0.73}], "agreement": {"margin": 0.03, "all methods but RPBE": {"on_each_member's_sign": {"agree": 2, "disagree": 0}, "on_each_pair's_order": {"agree": 1, "disagree": 0}}, "all methods": {"on_each_member's_sign": {"agree": 0, "disagree": 2}, "on_each_pair's_order": {"agree": 0, "disagree": 1}}, "HSE06-D3(BJ) against r²SCAN+rVV10": {"on_each_member's_sign": {"agree": 2, "disagree": 0}, "on_each_pair's_order": {"agree": 1, "disagree": 0}, "mean_difference": -0.205, "mean_absolute_difference_as_percent_of_the_mean_size": 39.8, "mean_absolute_difference_in_changes_between_members_as_percent_of_their_mean_size": 36.8}, "rev-vdW-DF2 against r²SCAN+rVV10": {"on_each_member's_sign": {"agree": 2, "disagree": 0}, "on_each_pair's_order": {"agree": 1, "disagree": 0}, "mean_difference": 0.065, "mean_absolute_difference_as_percent_of_the_mean_size": 12.6, "mean_absolute_difference_in_changes_between_members_as_percent_of_their_mean_size": 15.8}, "ωB97M-V against r²SCAN+rVV10": {"on_each_member's_sign": {"agree": 2, "disagree": 0}, "on_each_pair's_order": {"agree": 1, "disagree": 0}, "mean_difference": -0.09, "mean_absolute_difference_as_percent_of_the_mean_size": 17.5, "mean_absolute_difference_in_changes_between_members_as_percent_of_their_mean_size": 31.6}, "RPBE against r²SCAN+rVV10": {"on_each_member's_sign": {"agree": 0, "disagree": 2}, "on_each_pair's_order": {"agree": 0, "disagree": 1}, "mean_difference": 1.02, "mean_absolute_difference_as_percent_of_the_mean_size": 198.1, "mean_absolute_difference_in_changes_between_members_as_percent_of_their_mean_size": 221.1}}}, {"quantity": "the reaction energy, in eV", "methods_and_checks": ["Plane-wave PAW DFT on slabs in the DFT code, with no zero-point terms. A learned potential proposed the structures, r²SCAN+rVV10 converged them, and any other method is a single point on those. This sort of step hasn't been checked against measurements. Where 17 of our saddles' energies from the gas were set against experiments, mostly for small molecules on silicon and metals, r²SCAN+rVV10 was off by 0.38 eV on average (70% of their mean size), and too low in 16. On the same structures the error was 0.30 eV (55%) in rev-vdW-DF2, 0.28 eV (51%) in RPBE. RPBE has no dispersion term, so can put a state that dispersion binds, as it does a large adsorbed molecule, far too high. The methods' agreement is therefore also counted without it."], "members": [{"member": "Cl", "r²SCAN+rVV10": 1.22, "HSE06-D3(BJ)": 0.88, "rev-vdW-DF2": 1.14, "RPBE": 1.65, "ωB97M-V": 1.15}, {"member": "NMe₂", "r²SCAN+rVV10": -0.42, "HSE06-D3(BJ)": -0.72, "rev-vdW-DF2": -0.42, "RPBE": 0.43, "ωB97M-V": -0.5}], "agreement": {"margin": 0.03, "all methods but RPBE": {"on_each_member's_sign": {"agree": 2, "disagree": 0}, "on_each_pair's_order": {"agree": 1, "disagree": 0}}, "all methods": {"on_each_member's_sign": {"agree": 1, "disagree": 1}, "on_each_pair's_order": {"agree": 1, "disagree": 0}}, "HSE06-D3(BJ) against r²SCAN+rVV10": {"on_each_member's_sign": {"agree": 2, "disagree": 0}, "on_each_pair's_order": {"agree": 1, "disagree": 0}, "mean_difference": -0.32, "mean_absolute_difference_as_percent_of_the_mean_size": 39.0, "mean_absolute_difference_in_changes_between_members_as_percent_of_their_mean_size": 2.4}, "rev-vdW-DF2 against r²SCAN+rVV10": {"on_each_member's_sign": {"agree": 2, "disagree": 0}, "on_each_pair's_order": {"agree": 1, "disagree": 0}, "mean_difference": -0.04, "mean_absolute_difference_as_percent_of_the_mean_size": 4.9, "mean_absolute_difference_in_changes_between_members_as_percent_of_their_mean_size": 4.9}, "ωB97M-V against r²SCAN+rVV10": {"on_each_member's_sign": {"agree": 2, "disagree": 0}, "on_each_pair's_order": {"agree": 1, "disagree": 0}, "mean_difference": -0.075, "mean_absolute_difference_as_percent_of_the_mean_size": 9.1, "mean_absolute_difference_in_changes_between_members_as_percent_of_their_mean_size": 0.6}, "RPBE against r²SCAN+rVV10": {"on_each_member's_sign": {"agree": 1, "disagree": 1}, "on_each_pair's_order": {"agree": 1, "disagree": 0}, "mean_difference": 0.64, "mean_absolute_difference_as_percent_of_the_mean_size": 78.0, "mean_absolute_difference_in_changes_between_members_as_percent_of_their_mean_size": 25.6}}}]}